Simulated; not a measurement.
{"fragment": "C6H6", "formula": "C6H6", "covered_by": "Si*, 14 in the cell, or 14.4 a nm²", "abbreviations": {"C6H6": "benzene, C6H6"}, "face": "CsCl-type RuSi(110)", "about": "Part of a network of reactions for the thermal atomic layer deposition of RuSi on itself. The slab was cut from the crystal at rev-vdW-DF2's lattice (a = 2.931 Å), and is 6.3 Å thick, with its lowest 50% of atoms held and Ru and Si outermost. In rev-vdW-DF2 it had the lowest surface energy of 8 endings of 5 low-index faces that aren't polar, each in its smallest cell, at chemical potentials midway between those of the film's equilibria with its two neighbouring solids. In rev-vdW-DF2's tests of this slab with Cl, CO and an adatom, a finer k-mesh than the energies' moved an energy of adsorption by up to 0.03 eV (1.5%), a wider cell (where the site was the same) by 0.02 eV (1.1%), and more held layers by 0.04 eV (2.2%), where the percentages are of those energies' mean size. The film is taken to be this form of the crystal, though it may grow in another, or be amorphous.", "method": "Plane-wave PAW DFT in our DFT code. rev-vdW-DF2 made the structures and vibrations, from starts that learned potentials proposed, and r²SCAN+rVV10, optB88-vdW and RPBE are single points on those structures. optB88-vdW is close kin to rev-vdW-DF2, so their agreement shows little. RPBE has no dispersion, so it binds large fragments too weakly, to the slab and to each other. A star marks what is adsorbed. Energies are electronic, with no zero-point energy unless they say so. PET-MAD ran with D3 dispersion. The slab is Ru32Si32, with its lowest 32 atoms held, in a cell of 0.97 nm² by 25 Å, with a dipole correction. Its k-mesh is 2×2 shifted for structures and 3×3 for energies, which are extrapolated from a Gaussian smearing of 0.2 eV. Each energy had a search for lower electronic states. rev-vdW-DF2's also tested for a magnet, and the other methods have spin only where it found one. In a bond or a structure the slab's atoms are marked (s) and the layer's (l), and z is from the slab's highest atom under the layer alone. Atoms count as bonded within 1.22 times the sum of their covalent radii plus 0.1 Å, and hollows of different stacking aren't told apart. Wavenumbers are with the slab held still, so by the reduced mass the stretch of a bond to one of its atoms is too low, by up to about half where that atom is much the lighter. The layer is held still too, so the stretch of a heavy atom's bond to one of its light atoms can be several times too low. The layer serves as the surface. Its atoms stay near their places in the lowest arrangement found in which all touch the slab, and none of the slab's moves by over about 1.8 Å. Each energy is taken against that layer alone. Whatever the equation names is added to the whole layer. Whether such a layer would form, or last at a process's temperature, isn't tested here.", "the_layer_alone_in_rev-vdW-DF2": {"copies_by_their_bonds": {"Si to 1 Ru and 1 Si": 10, "Si to 2 Ru and 1 Si": 4}, "contacts_of_bonding_length_between_copies": {"Si–Si": 22}}, "known_errors": ["Against 9 binding energies of H, O and small molecules on Ru, Rh and Ir, derived from measurements, the mean absolute error was 0.33 eV (29% of the mean size) in rev-vdW-DF2, 0.49 (43%) in r²SCAN+rVV10, 0.33 (29%) in optB88-vdW and 0.29 (25%) in RPBE. In rev-vdW-DF2, all of them were too strong. RPBE's error is mostly that of NH₃ and two alkanes, which it binds too weakly or not at all. In rev-vdW-DF2, 7 differences between them of over 0.2 eV (0.61 on average) were 25% off, and 100% had the right sign. So rev-vdW-DF2 missed our pass mark (0.2 eV and 25%, with differences under 50% off and 85% right in sign). Trends between faces are barely tested. No measured case had a halogen, a precursor or a large ligand, or was on Mo or a compound.", "That check is of clean faces. Among spectators only two values were checked, water's binding among O on Ru and CO's barrier to burning among O on Rh (with 0.44 of a layer, against the measured 0.5), and the mean absolute error was 0.18 eV (20% of the mean size) in rev-vdW-DF2, 0.33 (37%) in r²SCAN+rVV10, 0.18 (21%) in optB88-vdW and 0.27 (30%) in RPBE. These are too few for a pass.", "A lower arrangement may exist. A fragment that is no step's reactant has seldom had such a start.", "Of 161 random states and tops on covered faces, a search twice as long from another seed found one lower by over 0.1 eV for 29 (18%), by 1.12 eV at most, and only a higher one for 25. It found one for 1 of the 2 that had none.", "In 14 random cases with no spin in the narrower cells, VASP's r²SCAN+rVV10 gave the saddles' heights over their two ends within 0.008 eV of this program's on average (1.0% of their mean size), and 0.04 eV at worst."], "search": "The learned potential PET-MAD relaxed 112 starts, and then 96 changes to the lowest. Another learned potential relaxed the lowest again, with more starts. DFT relaxed 5 of the proposed structures.", "reaction": "C6H6(g) → C6H6*", "its_energy_eV": {"covered": {"rev-vdW-DF2": -0.53, "r²SCAN+rVV10": -0.53, "optB88-vdW": -0.64, "RPBE": 0.26, "range": "0.90 eV, 184% of their mean size (0.11 eV without RPBE)", "signs": "differ, but only by RPBE's"}, "clean": {"rev-vdW-DF2": -0.74, "r²SCAN+rVV10": -0.82, "optB88-vdW": -0.64, "RPBE": 0.68}}, "rise_from_the_clean_face_eV": {"rev-vdW-DF2": 0.21, "r²SCAN+rVV10": 0.29, "optB88-vdW": 0.0, "RPBE": -0.43, "range": "0.72 eV, 310% of their mean size (0.29 eV without RPBE)", "signs": "differ, but only by RPBE's"}, "in_rev-vdW-DF2": {"bonded": "no bond to the slab", "bonded_on_the_clean_face": "C to 1 Ru (×4)", "bonds_to_the_slab_Å": "none, and the nearest contact is 3.30 Å", "own_bonds_Å": {"C1–C3": 1.4, "C3–C5": 1.4, "C5–C7": 1.4, "C7–C9": 1.4, "C1–C11": 1.4, "C9–C11": 1.4}, "bader_charge_e": 0.0, "bader_charges_e": {"C1": -0.02, "C3": -0.03, "C5": -0.03, "C7": -0.02, "C9": -0.02, "C11": -0.03}, "work_function_eV": {"the_layer_alone": 4.31, "with_it": 4.07}, "wavenumbers_cm-1": "25 35 39 73 89 100 391 395 600 600 676 695 834 840 952 954 981 988 998 1032 1034 1144 1162 1164 1337 1339 1464 1467 1577 1581 3059 3068 3070 3083 3084 3092", "structure_Å": "C1 0.00 0.00 5.49; H2 0.28 1.05 5.44; C3 -1.35 -0.36 5.55; H4 -2.12 0.41 5.55; C5 -1.71 -1.71 5.59; H6 -2.76 -2.00 5.63; C7 -0.72 -2.70 5.60; H8 -1.00 -3.76 5.63; C9 0.63 -2.34 5.55; H10 1.40 -3.11 5.54; C11 0.99 -0.99 5.49; H12 2.04 -0.71 5.44"}, "notes": ["C6H6* is bound differently on the clean face (C to 1 Ru (×4)), so the two faces' values are of unlike states."], "run_times": ["a search for a fragment's layers with the learned potential PET-MAD (84 atoms): 1,604 s on 16 vCPUs (AMD EPYC).", "anneals by molecular dynamics, and relaxations with a learned potential, and not DFT (78 atoms): 102 s on one shared H100.", "relaxations with a learned potential, and not DFT, 2 runs (78 to 90 atoms): 2 to 32 s each on one shared H100.", "rev-vdW-DF2 relaxation of a slab in our DFT code, 9 runs (78 to 90 atoms): 53 to 684 s each on 16 vCPUs (AMD EPYC, Intel Xeon).", "rev-vdW-DF2 single point on a slab in our DFT code, with a search for lower electronic states, 4 runs (78 to 90 atoms): 32 to 235 s each on 16 vCPUs (AMD EPYC, Intel Xeon).", "a search for a fragment's poses with the learned potential PET-MAD (90 atoms): 628 s on 16 vCPUs (AMD EPYC).", "r²SCAN+rVV10 single point on a slab in our DFT code, with a search for lower electronic states, 2 runs (78 to 90 atoms): 114 to 217 s each on 16 vCPUs (AMD EPYC, Intel Xeon).", "optB88-vdW single point on a slab in our DFT code, with a search for lower electronic states, 2 runs (78 to 90 atoms): 37 to 43 s each on 16 vCPUs (AMD EPYC, Intel Xeon).", "RPBE single point on a slab in our DFT code, with a search for lower electronic states, 2 runs (78 to 90 atoms): 26 to 66 s each on 16 vCPUs (AMD EPYC, Intel Xeon).", "rev-vdW-DF2 force constants of an adsorbate by finite differences in our DFT code, 2 runs (90 atoms): 769 to 856 s each on 16 vCPUs (AMD EPYC, Intel Xeon)."]}